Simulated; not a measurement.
{"formula": "FrYbS2", "space_group": "R-3m", "property": "relaxed structure and formation energy", "method": {"name": "r²SCAN+rVV10", "program": "dft", "known_error": "On compounds with a large volume per atom in our tests, it missed measured formation enthalpies by 0.06 eV per atom and volumes by 1.7% on average."}, "notes": ["A learned potential took the relaxation's first steps, and DFT finished it. No distortion of lower symmetry was looked for, except any that an order of spins or orbitals brings, so the crystal may be unstable against one.", "The values with spin–orbit coupling rest on a further run, with no atom moved and the spins started along c. All the others leave it out.", "The hull is built from a list of measured and predicted phases of these elements, in the same method. Most of those were relaxed by a learned potential and then loosely by DFT, which in a few left the potential's cell as it was.", "The formation energy is relative to bcc Fr (a calculated form, as the solid has never been made), fcc Yb and orthorhombic S₈.", "Nearly all the compounds of Fr from which the hull is built are copies of like elements' compounds, so a missing competing phase is likelier than usual.", "r²SCAN binds trivalent Yb too weakly, by about 0.6 eV for each Yb atom beyond its usual error, and divalent YbCl₂ by 0.4, in our tests against measurement. It also puts Yb's filled 4f levels too high, which narrows the gap of a compound of divalent Yb or closes it.", "Francium has no stable isotope, so this crystal is radioactive.", "r²SCAN+rVV10 can give a metal moments that are too large, or that the real one lacks, and can choose the wrong order."], "caution": "Some of these results are doubtful; see the notes after them.", "structure": {"cell": {"a": 4.056, "c": 24.206}, "sites": [["Fr", "3a", 0, 0, 0], ["Yb", "3b", 0, 0, 0.5], ["S", "6c", 0, 0, 0.2248]], "relaxed_in": "r²SCAN+rVV10", "before_relaxation": {"source": "a guess, made by putting other elements into another crystal's structure, with its cell estimated from like compounds, by learned potentials and a fit to DFT's volumes", "space_group": "R-3m", "cell": {"a": 4.105, "c": 24.306}, "sites": [["Fr", "3a", 0, 0, 0], ["Yb", "3b", 0, 0, 0.5], ["S", "6c", 0, 0, 0.2258]]}}, "values": {"formation_energy_eV_per_atom": -1.885, "energy_above_hull_meV_per_atom": 0, "band_gap_eV": 0.0, "states_at_fermi_level_per_eV_per_atom": 0.37, "unenhanced_sommerfeld_coefficient_mJ_per_K2_per_mol_of_atoms": 0.88, "density_g_per_cm3": 6.65, "volume_Å3_per_atom": 28.74, "magnetic_order": "antiferromagnetic", "kind_of_order_is_decided_in_this_method": true, "net_moment_μB_per_formula_unit": 0.0, "formation_energy_with_spin_orbit_eV_per_atom": -1.89, "band_gap_with_spin_orbit_eV": 0.0, "states_at_fermi_level_with_spin_orbit_per_eV_per_atom": 1.09, "dimensions_of_bonding": 3, "is_polar": false, "nearest_neighbours_Å": {"Yb–S": 2.73, "Fr–S": 3.52}, "neighbours": {"Fr": "6 S at 3.52 Å", "Yb": "6 S at 2.73 Å [YbS₆ octahedron, angles 84 to 96°]", "S": "3 Yb at 2.73 Å and 3 Fr at 3.52 Å"}, "lowest_mixture_of_other_formulas": [{"formula": "FrYb3S4", "space_group": "P6_3/mmc", "share_of_atoms": 0.667, "formation_energy_eV_per_atom": -2.271, "structure_is_by_analogy": true}, {"formula": "Fr2S2", "space_group": "P6_3/mmc", "share_of_atoms": 0.333, "formation_energy_eV_per_atom": -1.078, "structure_is_by_analogy": true}], "energy_above_that_mixture_meV_per_atom": -11}, "notes_on_the_results": {"notes": ["The states at the Fermi level are averaged over about 0.1 eV. Its bands overlap so little that this average may be what gives it most of them, so they and the Sommerfeld coefficient are only rough.", "Through its 6 S, Yb shares edges with 6 Yb. That count leaves out Fr.", "Another structure of this formula, one built by analogy with a form of CsYbS₂, in space group P6_3/mmc, lies 2 meV per atom below the crystal, which counts as a tie, and has nearly the same volume.", "The relaxed crystal is itself among the listed phases, one built by analogy with a form of CsYbS₂.", "Any gap is under 0.05 eV, as the valence and conduction bands touch or nearly do.", "Spin–orbit coupling's change in the states at the Fermi level is so large that it may come from a sharp peak in the density of states, and is then unreliable.", "With an open 4f shell on Yb, the crystal may really have a gap: in our tests r²SCAN left none in NaYbS₂, to which HSE06 gave 2.2 eV."]}, "run_times": {"relaxation_and_ground_state": ["The learned potential PET-MAD, first guess at the structure, which DFT may not use (4 atoms): 8 s on 4 vCPUs (AMD EPYC).", "r²SCAN+rVV10 single point, 11 runs: from 12 s (4 atoms, 338 k-points, light settings) to 63 s (4 atoms, 81 k-points, spin-polarised) on 4 vCPUs, summing to 6.5 min.", "r²SCAN+rVV10 single point, 4 runs (spin-polarised): from 22 s (8 atoms, 196 k-points, light settings) to 3.1 min (8 atoms, 1,024 k-points) on 16 vCPUs (Intel Xeon), summing to 5.2 min.", "r²SCAN+rVV10 relaxation, 2 runs (4 atoms, spin-polarised): 90 s (392 k-points, 6 steps) and 2.4 min (2,048 k-points, 4 steps) on 16 vCPUs (Intel Xeon).", "r²SCAN+rVV10 single point with band energies (8 atoms, 1,024 k-points, bands at 282 k-points, spin-polarised): 1.7 min on 16 vCPUs (AMD EPYC).", "r²SCAN+rVV10 single point with density of states (8 atoms, 80 k-points, 640-point k-mesh for the density of states, spin-polarised): 47 s on 16 vCPUs (Intel Xeon).", "r²SCAN+rVV10+SOC single point with density of states (8 atoms, 80 k-points, 640-point k-mesh for the density of states): 16 min on 16 vCPUs (Intel Xeon).", "Together these used 7.8 vCPU-hours."]}}